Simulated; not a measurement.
{"formula": "Y5Fe2Au", "space_group": "I4/mcm", "property": "magnetic ground state among collinear orders", "method": {"name": "r²SCAN", "program": "dft", "known_error": "On metals of V to Ni other than oxides and halides in our tests, it told rightly whether a magnet has a net moment or is an antiferromagnet in 82 of 96, made strong magnets' net moments 14% too large on average, and gave moments to 13 of 22 that have no magnetic order. Its competing phases and elements may have used any of our builds. Put on one zero, their energies agreed within 0.13 meV per atom in nine of ten, but about one magnetic run in fifty ended in another state."}, "notes": ["The moments are spins alone, and a site's is that within a sphere whose radius is about 0.4 of its atom's shortest bond.", "A label such as Y1 counts that element's sites, in the structure's order.", "The values with spin–orbit coupling rest on a further run, with no atom moved and the spins started along c. All the others leave it out.", "Moments that are too large can reverse the polarisation's sign, as they do in iron.", "r²SCAN puts the magnetic metals Cr, Fe and Co too low in energy beside many of their compounds, so one that has been made can seem unstable, most of all where that element is among its competing phases.", "In our tests r²SCAN made most magnetic metals' net moments too large, a few by over half. A weak moment can be several times too large, and even a large one may not be real."], "caution": "Some of these results are doubtful; see the notes after them.", "structure": {"cell": {"a": 7.357, "c": 14.636}, "sites": [["Y", "4c", 0, 0, 0], ["Y", "16l", 0.1765, 0.6765, 0.1434], ["Fe", "8h", 0.3917, 0.8917, 0], ["Au", "4a", 0, 0, 0.25]], "relaxed_in": "r²SCAN", "starting_structure": "a guess, made by putting other elements into a known structure and scaling its cell"}, "values": {"magnetic_order": "ferromagnetic", "kind_of_order_is_decided_in_this_method": true, "net_moment_μB_per_formula_unit": 2.07, "magnetisation_T": 0.12, "site_moments_μB": {"Y1": -0.27, "Y2": -0.23, "Fe": 2.42}, "spin_polarisation_at_fermi_level_percent": -29, "with_spin_orbit": {"sizes_of_spin_moments_μB": {"Y": 0.24, "Fe": 2.41}, "net_spin_moment_μB_per_formula_unit": 1.96}, "without_it_on_the_same_k_points": {"sizes_of_spin_moments_μB": {"Y": 0.24, "Fe": 2.42}, "net_spin_moment_μB_per_formula_unit": 2.02}, "list_of_orders": [{"order": "parallel spins", "energy_meV_per_magnetic_atom": 0}, {"order": "spins opposed in none of the Fe–Fe pairs at 2.25 Å, none at 4.23 Å and half at 7.49 Å", "energy_meV_per_magnetic_atom": 12.7}, {"order": "spins opposed in none of the Fe–Fe pairs at 2.25 Å, half at 4.23 Å and none at 7.49 Å", "energy_meV_per_magnetic_atom": 24}, {"order": "spins opposed in none of the Fe–Fe pairs at 2.25 Å, none at 4.23 Å and all at 7.49 Å", "energy_meV_per_magnetic_atom": 26}, {"order": "spins opposed in all of the Fe–Fe pairs at 2.25 Å, half at 4.23 Å and half at 7.49 Å", "energy_meV_per_magnetic_atom": 200}]}, "ground_state": {"method": "r²SCAN", "program": "dft", "energy_above_hull_meV_per_atom": 85}, "notes_on_the_results": {"notes": ["By their coarse meshes of k-points, the list's energies can be several meV off.", "The polarisation is averaged over about 0.1 eV, and is negative since it favours the minority spin.", "The opposed moments on Y are too small to count in the order's name, and over 0.5 μB they would make it ferrimagnetic.", "This is the lowest state found from 11 collinear starts. The list's distances and energies, per Fe, are from rougher runs with fewer k-points, on the structure relaxed from parallel spins. With the two compared states relaxed and with the full k-points, the best other state of short period (spins opposed in none of the pairs at 2.25 Å, half at 4.23 Å and none at 7.49 Å) lies 13.5 meV per Fe higher. An order that turns over less often, as with two layers up and two down, or unevenly, as with one spin in four, lies closer to parallel spins, at +12.0 meV per Fe with the full k-points, but isn't counted as the best other state. The list leaves out further states, from +29 up.", "The best other state, which lay at +24 meV per Fe in the rougher runs, has relaxed into a structure that differs from the ground state's by a strain of up to 2.2% and shifts of up to 0.03 Å. A start with parallel spins that is relaxed from there reaches no clearly lower form."]}}